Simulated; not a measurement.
{"formula": "C7H7N3OS", "space_group": "P-1", "property": "band gap", "method": {"name": "HSE06, without phonons or spin–orbit coupling, but for the values that name the coupling", "program": "dft", "known_error": ""}, "notes": ["Coordinates of k are in the reciprocal axes of the conventional cell."], "structure": {"cell": {"a": 6.873, "b": 6.963, "c": 8.825, "alpha": 69.73, "beta": 74.73, "gamma": 86.01}, "sites": [["C", "2i", 0.0652, 0.3581, 0.2774], ["C", "2i", 0.0683, 0.765, 0.4169], ["C", "2i", 0.0865, 0.253, 0.441], ["C", "2i", 0.1576, 0.0627, 0.7101], ["C", "2i", 0.2333, 0.3764, 0.1267], ["C", "2i", 0.2558, 0.6669, 0.4378], ["C", "2i", 0.2553, 0.9453, 0.8444], ["H", "2i", 0.1445, 0.897, 0.965], ["H", "2i", 0.1827, 0.4474, 0.0132], ["H", "2i", 0.2911, 0.2251, 0.1294], ["H", "2i", 0.3279, 0.8103, 0.8205], ["H", "2i", 0.3562, 0.4692, 0.1255], ["H", "2i", 0.3827, 0.4918, 0.628], ["H", "2i", 0.372, 0.0408, 0.8491], ["O", "2i", 0.4068, 0.6617, 0.3249], ["N", "2i", 0.0269, 0.8729, 0.2677], ["N", "2i", 0.1064, 0.5559, 0.7412], ["N", "2i", 0.2549, 0.5707, 0.6033], ["S", "2i", 0.2943, 0.1323, 0.4992]], "relaxed_in": "r²SCAN+rVV10", "starting_structure": "a measured one from the Crystallography Open Database"}, "values": {"band_gap_eV": 3.72, "gap_type": "direct", "valence_top_at": "Γ", "conduction_bottom_at": "Γ", "least_direct_gap_eV": 3.72, "band_gap_with_spin_orbit_eV": 3.72}, "ground_state": {"method": "r²SCAN+rVV10", "program": "dft", "energy_above_hull_meV_per_atom": 211, "band_gap_eV": 2.95, "magnetic_order": "none"}, "notes_on_the_results": {"notes": ["The conduction bands are as low at a point near k = (0.03, 0.21, −0.13), to within 0.01 eV.", "Spin–orbit coupling doesn't change the gap in r²SCAN on this structure, and so is taken not to change HSE06's."]}, "run_times": {"this_property": ["HSE06 single point with band energies (38 atoms, 36 k-points, bands at 7 k-points): 24 s on 32 vCPUs (AMD EPYC).", "r²SCAN single point, 2 runs (38 atoms): 5 s (36 k-points) and 13 s (120 k-points) on 16 vCPUs.", "r²SCAN single point with band energies, 3 runs (38 atoms, 36 k-points): from 9 s (bands at 30 k-points) to 14 s (bands at 104 k-points) on 16 vCPUs (AMD EPYC), summing to 32 s.", "r²SCAN+SOC single point with band energies (38 atoms, 36 k-points, with a search for the band edges over many further k-points): 23 s on 16 vCPUs (AMD EPYC).", "Together these used 32 vCPU-minutes.", "Of these, the runs added for a study of the band edges with spin–orbit coupling (methods run: r²SCAN, r²SCAN+SOC) used 19 vCPU-minutes.", "A calculation may also rest on runs that weren't added for it."]}}